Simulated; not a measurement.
{"material": "amorphous HfSiO₄", "defect": "Pb in place of Hf", "method": "These results are calculated by density functional theory, in the hybrid HSE06 unless a key names another functional. The film is modelled by 6 periodic cells, with no surface, which were chosen from 8 for a low energy, a wide gap and few dangling bonds. First the learned potential PET-MAD-S 1.6 quenched them from the melt at about 70 K/ps, with springs to keep hot anions from pairing. r²SCAN then aged each by keeping whichever of over 100 local disturbances lowered it, and r²SCAN+rVV10 relaxed it to zero stress. Plain r²SCAN then relaxed its atoms once more. Each site is a random Hf atom of a cell. The film only relaxes about the defect, and isn't melted or annealed with it, so an impurity that was there during growth may be bonded otherwise. Our plane-wave PAW DFT code relaxed each charge at fixed volume and spin, first in r²SCAN (500 eV) from distorted starts and from the neighbouring charges' structures, and then in HSE06 (450 eV) from the best of those, at Γ. Spin–orbit coupling and zero-point motion are left out. Charged cells have Kumagai and Oba's correction, and vertical levels that of Gake et al., both in our own code, with the film's dielectric constants from perturbation theory in r²SCAN, at Γ in one to three of its cells.", "known_error": "In our tests, mostly on vacancies, H and main-group guests in oxides and nitrides, a site's thermodynamic level in HSE06 moved by 0.05 eV in VASP at the same structures (root mean square), by 0.2 in a cell four times as large, and by 0.2 with 60% more starts, which moved a mean of six sites by 0.1. Most hardly moved, and a few by 1 eV or more. Those starts moved HSE06's vertical levels by 0.4 eV, and formation energies in both HSE06 and r²SCAN by 0.2, apart from two sites in Si₃N₄. Where we compared them, HSE06's gaps of such cells lay from about 1.5 eV under measured ones (SiO₂ and AlN) to about 1 over (Nb₂O₅), so whether a level near an edge is in a real film's gap isn't settled.", "check_against_measurements": "In HSE06, eleven vertical levels in amorphous oxides were 0.9 eV from measured absorption, photoemission and detrapping energies (root mean square), which misses our bar of 0.6, though an absorption also has the attraction that these leave out. The error in a change was 1.2 eV, against 2.1 for predicting none. HSE06's thermodynamic levels in two silicate glasses failed against redox potentials in melts: under 80% of pairs were in order, and changes were worse than predicting none. A melt compensates each charge and these cells don't, and the errors follow the defect's charge, by about 1 eV for each unit.", "definitions": "A level is the Fermi level at which two relaxed charges are equal in energy, whatever barrier lies between them. A vertical level keeps the atoms of its first charge, and has no attraction between electron and hole. Each method's edges are its own highest filled and lowest empty levels of the same cell with nothing added. They can be tail states, and they and the film's own traps can lie on the miscoordinated atoms that a fast quench leaves. U is the level at which a charge gains an electron less that at which it loses one. It is given only at sites where every carrier is on or beside the defect, and the spin on the Pb changes in both steps with no bond between anions made or broken, so its mean needn't be the difference of the mean levels. A carrier counts as spread if under about half of it lies in a sphere of 15 atoms' volume. So small a cell can't hold a shallow, hydrogen-like state. A state with no unpaired electron is spin-restricted. Each method has its own state of each charge, which is the lowest that it found, except that one with a spread carrier has to be 0.7 eV lower to count, and one with a carrier trapped elsewhere 0.5 eV. Charges that weren't tried can be lower, as the film itself can trap further carriers. A bond is any contact within 0.45 Å of the covalent radii's sum that no third atom bridges at over 80°. Formation energies have the Fermi level at the method's own valence edge, and exchange atoms with fcc Pb and hcp Hf. They leave out what the glass itself gained, where undoing the defect shows a gain. If the Pb held all the change, its formal valence would be the charge plus 4. An atom's spin or share is that in its Voronoi cell.", "charges_tried": ["+1", "0", "−1", "−2"], "site": "2 of 6", "place_angstrom": [6.08, 7.21, 0.32], "bonds_of_the_Hf_that_was_there_in_r2scan": "O at 1.89, O at 2.02, O at 2.08, O at 2.17, O at 2.17, O at 2.48 Å", "the_host_cells_atoms_by_number_of_bonds_in_r2scan": {"Hf": {"5": 3, "6": 8, "7": 5, "8": 2}, "O": {"2": 35, "3": 32, "4": 5}, "Si": {"4": 18}}, "structure_before_relaxing_made_from_the_r2scan_host": {"lattice_angstrom": [[11.216, -0.168, -0.146], [-0.168, 11.274, -0.493], [-0.139, -0.49, 11.715]], "positions_angstrom": {"Hf1": [1.93, 1.25, 8.39], "Hf2": [2.91, 9.06, 1.54], "Hf3": [10.09, 8.39, 4.92], "Hf4": [0.16, 4.84, 1.02], "Hf5": [9.53, 5.81, 10.0], "Hf6": [2.87, 10.13, 9.76], "Hf7": [6.29, 4.38, 2.33], "Hf8": [3.73, 6.86, 9.02], "Hf9": [10.75, 9.46, 1.72], "Hf10": [5.75, 0.67, 1.84], "Hf11": [1.45, 8.65, 7.02], "Hf12": [9.83, 2.53, 3.53], "Hf13": [9.43, 9.12, 8.58], "Hf14": [6.83, 5.53, 8.17], "Hf15": [1.08, 7.36, 10.75], "Hf16": [0.97, 0.13, 5.03], "Hf17": [6.47, 8.53, 9.3], "O18": [9.74, 5.62, 2.14], "O19": [7.27, 0.01, 6.18], "O20": [1.06, 9.47, 5.3], "O21": [1.35, 10.7, 2.19], "O22": [5.61, 6.73, 10.04], "O23": [9.31, 8.12, 2.23], "O24": [11.22, 6.27, -0.28], "O25": [7.49, 9.39, 7.6], "O26": [4.58, 8.04, 1.12], "O27": [2.6, 1.83, 1.89], "O28": [9.45, 2.21, 8.17], "O29": [4.78, 4.81, 3.42], "O30": [7.71, 4.03, 3.76], "O31": [6.89, 4.81, 6.34], "O32": [3.09, 2.79, 7.92], "O33": [0.94, 1.02, 6.74], "O34": [7.64, 3.45, 0.33], "O35": [2.51, 5.75, 4.5], "O36": [10.19, -0.3, 8.95], "O37": [7.93, 9.89, 9.94], "O38": [8.47, 1.25, 4.09], "O39": [7.17, 4.47, 9.86], "O40": [9.7, 3.88, 11.03], "O41": [3.83, 0.64, 9.33], "O42": [7.16, 6.43, 2.04], "O43": [5.62, 9.14, 5.75], "O44": [0.48, 1.97, 9.48], "O45": [6.55, 2.37, 5.43], "O46": [9.89, 2.95, 1.48], "O47": [4.76, 4.96, 8.35], "O48": [11.25, 4.01, 7.08], "O49": [0.69, 6.78, 6.68], "O50": [2.0, 0.77, -0.49], "O51": [8.05, 7.11, 8.97], "O52": [5.71, 2.35, 10.27], "O53": [11.26, 1.35, 3.76], "O54": [1.95, -0.84, 8.53], "O55": [7.51, 0.28, 1.08], "O56": [3.42, 7.96, 6.87], "O57": [9.55, 10.2, 0.39], "O58": [0.28, 7.05, 3.86], "O59": [8.51, 6.8, -0.02], "O60": [8.97, 4.82, 8.13], "O61": [2.76, 0.8, 4.42], "O62": [4.92, 6.66, 5.15], "O63": [4.0, 4.26, 5.93], "O64": [10.4, 7.92, 9.88], "O65": [4.52, 8.95, 9.31], "O66": [2.79, 6.28, 10.58], "O67": [2.41, 8.95, 11.32], "O68": [0.91, 8.43, 1.08], "O69": [9.02, 3.35, 5.86], "O70": [3.8, 10.9, 1.83], "O71": [0.2, 5.91, 9.16], "O72": [5.77, 7.29, 7.58], "O73": [6.1, 0.27, 3.76], "O74": [1.98, 8.13, 9.0], "O75": [10.45, 9.96, 3.64], "O76": [1.57, 5.7, 2.08], "O77": [9.32, 1.36, 10.7], "O78": [4.89, 0.57, -0.14], "O79": [2.42, 5.34, 7.86], "O80": [9.3, 6.49, 4.73], "O81": [10.82, 4.25, 3.93], "O82": [3.54, 2.85, -0.38], "O83": [6.97, 9.04, -0.13], "O84": [8.25, 8.99, 5.14], "O85": [5.72, 2.57, 1.97], "O86": [-0.79, 8.85, 7.06], "O87": [5.74, 5.06, 0.31], "O88": [2.63, 7.98, 3.17], "O89": [1.11, 3.29, 0.37], "Si90": [7.08, 0.92, 4.85], "Si91": [2.23, 2.15, 0.32], "Si92": [10.29, 5.73, 3.76], "Si93": [9.19, 3.06, 0.0], "Si94": [7.47, 3.69, 5.36], "Si95": [4.91, 7.8, 6.26], "Si96": [8.21, -0.95, 0.35], "Si97": [8.7, 6.79, 1.59], "Si98": [3.6, 4.21, 7.48], "Si99": [6.42, 3.61, 10.97], "Si100": [4.05, 5.35, 4.75], "Si101": [7.13, 9.71, 6.02], "Si102": [10.17, 1.27, 9.29], "Si103": [1.81, 6.64, 3.36], "Si104": [4.61, 1.87, -1.09], "Si105": [2.7, 0.56, 2.85], "Si106": [0.77, 5.55, 7.69], "Si107": [9.69, 3.58, 7.34], "Pb108": [6.08, 7.21, 0.32]}}, "gap_in_hse06_ev": 6.01, "gap_in_r2scan_ev": 4.84, "levels": [{"charges": "+1/0", "above_valence_edge_in_hse06_ev": 0.95, "below_conduction_edge_in_hse06_ev": 5.06, "above_valence_edge_in_r2scan_ev": -0.02, "notes_on_hse06": ["Here a carrier lies mainly on the film's atoms beyond the defect's first neighbours at charge +1, in a trap that the film has anyway or that the defect made."]}, {"charges": "0/−1", "above_valence_edge_in_hse06_ev": 2.28, "below_conduction_edge_in_hse06_ev": 3.73, "above_valence_edge_in_r2scan_ev": 1.34}, {"charges": "−1/−2", "above_valence_edge_in_hse06_ev": 1.77, "below_conduction_edge_in_hse06_ev": 4.24, "above_valence_edge_in_r2scan_ev": 1.06}, {"charges": "0/−2", "above_valence_edge_in_hse06_ev": 2.02, "below_conduction_edge_in_hse06_ev": 3.99, "above_valence_edge_in_r2scan_ev": 1.2}], "vertical_levels": [{"from_charge": "0", "to_charge": "−1", "above_valence_edge_in_hse06_ev": 4.11, "below_conduction_edge_in_hse06_ev": 1.9}, {"from_charge": "−1", "to_charge": "0", "above_valence_edge_in_hse06_ev": 0.44, "below_conduction_edge_in_hse06_ev": 5.57}, {"from_charge": "−1", "to_charge": "−2", "above_valence_edge_in_hse06_ev": 3.24, "below_conduction_edge_in_hse06_ev": 2.77}, {"from_charge": "−2", "to_charge": "−1", "above_valence_edge_in_hse06_ev": 0.63, "below_conduction_edge_in_hse06_ev": 5.38}], "u_by_charge_in_hse06_ev": {"−1": -0.51}, "states_in_hse06": [{"charge": "+1", "unpaired_electrons": 1, "carriers": "some trapped elsewhere in the film", "lowest_of_the_charges_tried_at_fermi_levels": "below 0.95 eV", "formation_energy_in_r2scan_ev": 8.71, "correction_included_in_hse06_ev": 0.19, "bonds_of_the_added_Pb": "O at 2.22, O at 2.34, O at 2.38 Å", "new_bonds_between_anions": ["O26–O83 at 1.30 Å"], "atoms_with_most_spin": [{"atom": "O26", "spin": 0.58, "from_the_added_atom_angstrom": 3.1, "bonds": "O at 1.30, Hf at 2.36 Å"}, {"atom": "O83", "spin": 0.38, "from_the_added_atom_angstrom": 3.3, "bonds": "O at 1.30, Si at 1.82 Å"}], "trapped_pairs": [{"what": "two holes, in a new bond", "mainly_on": [{"atom": "O26", "from_the_added_atom_angstrom": 3.1, "bonds": "O at 1.30, Hf at 2.36 Å"}, {"atom": "O83", "from_the_added_atom_angstrom": 3.3, "bonds": "O at 1.30, Si at 1.82 Å"}]}], "other_minima": [{"uncorrected_energy_over_this_in_hse06_ev": 0.41, "unpaired_electrons": 1}, {"uncorrected_energy_over_this_in_hse06_ev": 0.73, "unpaired_electrons": 1, "carriers": "on or beside the defect"}, {"uncorrected_energy_over_this_in_hse06_ev": 0.99, "unpaired_electrons": 1, "carriers": "on or beside the defect"}], "unpaired_electrons_tried_in_either_method": [1], "starts": {"HSE06": 4, "r²SCAN": 16}, "largest_force_ev_per_angstrom": 0.026, "relaxed_positions_of_atoms_that_moved_over_0.15_angstrom": {"Hf2": [2.48, 9.41, 1.57], "Hf3": [10.18, 8.32, 5.08], "Hf9": [10.48, 9.53, 1.82], "Hf16": [0.79, 0.16, 5.14], "Hf17": [6.42, 8.46, 9.18], "O18": [9.76, 5.78, 1.98], "O19": [7.42, -0.04, 6.13], "O21": [1.18, 10.84, 2.35], "O23": [9.08, 8.2, 2.07], "O24": [11.37, 6.18, -0.34], "O26": [5.9, 9.61, 1.18], "O27": [2.41, 1.99, 2.06], "O33": [0.75, 0.97, 6.87], "O35": [2.57, 5.87, 4.38], "O36": [10.05, -0.37, 9.09], "O37": [7.82, 9.55, 10.2], "O39": [7.03, 4.36, 9.81], "O42": [7.17, 6.21, 1.91], "O44": [0.5, 1.8, 9.58], "O50": [2.01, 0.58, -0.19], "O52": [5.69, 2.18, 10.3], "O53": [11.16, 1.41, 3.87], "O55": [7.4, 0.59, 0.93], "O57": [9.53, 10.61, 0.54], "O58": [0.4, 7.15, 3.6], "O59": [8.63, 6.89, -0.18], "O61": [2.59, 0.89, 4.62], "O67": [2.73, 8.7, 11.41], "O68": [0.7, 8.7, 0.96], "O70": [3.61, 11.08, 1.97], "O75": [10.33, 9.91, 3.77], "O76": [1.71, 5.66, 1.89], "O78": [4.79, 0.45, -0.11], "O80": [9.48, 6.48, 4.64], "O81": [10.93, 4.34, 3.58], "O82": [3.46, 2.75, -0.27], "O83": [7.03, 9.25, 0.65], "O84": [8.32, 8.84, 5.34], "O86": [-0.7, 8.86, 7.2], "O87": [5.5, 4.76, 0.29], "O88": [2.85, 7.89, 2.72], "O89": [1.0, 3.18, 0.35], "Si91": [2.15, 2.08, 0.44], "Si92": [10.39, 5.84, 3.52], "Si96": [8.21, -0.66, 0.48], "Si97": [8.56, 6.82, 1.41], "Si103": [1.92, 6.63, 3.13], "Si105": [2.55, 0.75, 3.04], "Pb108": [4.81, 6.86, 0.38]}}, {"charge": "0", "unpaired_electrons": 0, "lowest_of_the_charges_tried_at_fermi_levels": "above 0.95 eV and below 2.02 eV", "formation_energy_in_r2scan_ev": 8.69, "bonds_of_the_added_Pb": "O at 1.98, O at 2.08, O at 2.20, O at 2.20, O at 2.21 Å", "unpaired_electrons_tried_in_either_method": [0], "starts": {"HSE06": 1, "r²SCAN": 15}, "largest_force_ev_per_angstrom": 0.019, "relaxed_positions_of_atoms_that_moved_over_0.15_angstrom": {"O26": [4.58, 8.16, 1.28]}}, {"charge": "−1", "unpaired_electrons": 1, "carriers": "on or beside the defect", "formation_energy_in_r2scan_ev": 10.03, "correction_included_in_hse06_ev": 0.2, "bonds_of_the_added_Pb": "O at 2.17, O at 2.25, O at 2.31, O at 2.46, O at 2.54 Å", "atoms_with_most_spin": [{"atom": "O26", "spin": 0.36, "from_the_added_atom_angstrom": 2.2, "bonds": "Hf at 2.02, Pb at 2.17, Hf at 2.64 Å"}, {"atom": "Pb108", "spin": 0.27}, {"atom": "O22", "spin": 0.1, "from_the_added_atom_angstrom": 2.3, "bonds": "Hf at 2.09, Hf at 2.11, Pb at 2.25, Hf at 2.47 Å"}], "unpaired_electrons_tried_in_either_method": [1], "starts": {"HSE06": 2, "r²SCAN": 18}, "largest_force_ev_per_angstrom": 0.029, "relaxed_positions_of_atoms_that_moved_over_0.15_angstrom": {"Hf2": [2.75, 9.4, 1.58], "Hf3": [9.8, 8.28, 4.88], "Hf7": [6.27, 4.23, 2.3], "Hf9": [10.66, 9.46, 1.85], "Hf10": [5.69, 0.45, 1.89], "Hf16": [0.97, 0.16, 5.18], "O20": [1.6, 9.67, 5.3], "O21": [1.23, 10.8, 2.3], "O23": [9.25, 8.08, 2.44], "O26": [4.74, 9.21, 1.25], "O27": [2.09, 1.97, 1.78], "O42": [7.22, 6.25, 2.02], "O43": [5.49, 9.21, 5.88], "O44": [0.39, 2.12, 9.41], "O50": [1.97, 0.96, -0.77], "O52": [5.81, 2.22, 10.33], "O53": [11.1, 1.25, 3.83], "O59": [8.78, 6.92, 0.03], "O61": [2.53, 1.18, 4.41], "O66": [2.88, 6.5, 10.72], "O67": [2.27, 9.15, 11.34], "O68": [0.8, 8.56, 1.09], "O70": [3.54, 11.31, 1.87], "O73": [6.07, 0.12, 3.82], "O75": [10.53, 9.84, 3.85], "O80": [9.36, 6.32, 4.73], "O82": [3.65, 2.81, -0.27], "O83": [7.03, 9.0, -0.27], "O84": [7.98, 8.83, 5.11], "O85": [5.74, 2.37, 2.04], "O86": [-0.79, 8.95, 6.89], "O87": [5.62, 4.83, 0.38], "O88": [2.73, 7.93, 2.9], "O89": [1.19, 3.52, 0.03], "Si91": [2.18, 2.27, 0.17], "Si105": [2.41, 0.86, 2.87], "Pb108": [5.62, 7.36, 0.53]}}, {"charge": "−2", "unpaired_electrons": 0, "carriers": "on or beside the defect", "lowest_of_the_charges_tried_at_fermi_levels": "above 2.02 eV", "formation_energy_in_r2scan_ev": 11.1, "correction_included_in_hse06_ev": 0.73, "bonds_of_the_added_Pb": "O at 2.40, O at 2.41, O at 2.44 Å", "unpaired_electrons_tried_in_either_method": [0, 2], "starts": {"HSE06": 1, "r²SCAN": 17}, "largest_force_ev_per_angstrom": 0.027, "relaxed_positions_of_atoms_that_moved_over_0.15_angstrom": {"Hf2": [2.78, 9.57, 1.59], "Hf3": [9.77, 8.27, 4.89], "Hf7": [6.26, 4.14, 2.28], "Hf9": [10.64, 9.44, 1.87], "Hf10": [5.64, 0.3, 1.94], "Hf15": [1.1, 7.51, 10.76], "Hf16": [0.93, 0.17, 5.19], "O18": [9.89, 5.63, 2.13], "O20": [1.6, 9.68, 5.31], "O21": [1.16, 10.86, 2.32], "O23": [9.24, 8.04, 2.47], "O26": [4.73, 9.53, 1.32], "O27": [1.84, 2.07, 1.77], "O33": [0.87, 1.01, 6.89], "O35": [2.62, 5.91, 4.41], "O42": [7.28, 6.13, 2.06], "O43": [5.47, 9.23, 5.89], "O44": [0.38, 2.11, 9.39], "O50": [1.95, 0.98, -0.77], "O52": [5.82, 2.17, 10.34], "O53": [11.03, 1.27, 3.87], "O57": [9.47, 10.14, 0.52], "O59": [8.8, 6.91, 0.06], "O61": [2.42, 1.28, 4.42], "O66": [2.88, 6.5, 10.71], "O67": [2.3, 9.17, 11.34], "O68": [0.8, 8.61, 1.08], "O70": [3.41, 11.55, 1.81], "O73": [6.02, 0.09, 3.89], "O75": [10.5, 9.83, 3.87], "O78": [4.84, 0.38, -0.2], "O80": [9.41, 6.31, 4.73], "O82": [3.67, 2.75, -0.17], "O83": [6.98, 8.97, -0.26], "O84": [7.95, 8.8, 5.13], "O85": [5.75, 2.29, 2.06], "O86": [-0.8, 8.93, 6.89], "O87": [5.6, 4.72, 0.4], "O88": [2.76, 8.0, 2.84], "O89": [1.26, 3.61, -0.08], "Si91": [2.14, 2.3, 0.16], "Si92": [10.46, 5.68, 3.71], "Si103": [1.91, 6.71, 3.22], "Si105": [2.26, 0.99, 2.87], "Pb108": [5.47, 7.35, 0.63]}}]}